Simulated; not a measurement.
{"formula": "FeGeOTe", "space_group": "P2_12_12_1", "property": "electronic permittivity and Born charges", "method": {"name": "HSE06 perturbation theory, with the ions held, on the structure from r²SCAN, in its magnetic order", "program": "dft", "known_error": "In our tests of HSE06 on 15 magnetic insulators, beside four in which it gave no value or didn't finish, the electronic permittivity was typically 6% from the measured one, and no crystal's mean error was much over 10%, except in two compounds of Eu, whose values were 20 and 51% too high."}, "notes": ["The values leave out spin–orbit coupling.", "The remaining notes are on the crystal's structure and ground state.", "r²SCAN can choose the wrong magnetic order, or give one to a crystal that really has none."], "caution": "Some of these results are doubtful; see the notes after them.", "values": {"electronic_permittivity": null, "refractive_index": null, "principal_refractive_indices": null, "birefringence": null, "reflectance_below_the_gap": null, "electronic_polarisability_Å3_per_formula_unit": null, "electronic_permittivity_tensor": null, "born_charges_e": null}, "structure": {"cell": {"a": 5.89, "b": 6.709, "c": 8.374}, "sites": [["Fe", "4a", 0.0305, 0.1964, 0.0041], ["Ge", "4a", 0.0632, 0.6468, 1.026], ["O", "4a", 0.2375, 0.4178, 1.0142], ["Te", "4a", 0.255, 0.0178, 0.749]], "relaxed_in": "r²SCAN", "starting_structure": "a calculated one from the Open Quantum Materials Database"}, "ground_state": {"method": "r²SCAN", "program": "dft", "energy_above_hull_meV_per_atom": 229, "magnetic_order": "antiferromagnetic"}, "notes_on_the_results": {"notes": ["The numbers that follow are only as calculated, and are too unsure to count as results. The response to a field didn't converge with the k-points of our usual mesh, and a run on a finer one gave no result.", "Electronic permittivity ε∞, with the ions held: 12.45 along a, 19.11 along b and 19.06 along c, with a mean of 16.87. Well below the gap and above the vibrations, the mean gives a refractive index of 4.108, and the birefringence is 0.843.", "Born charges in e, as means over directions: Fe +2.62 (principal values +2.19, +2.65 and +3.01), Ge +3.71 (principal values +2.32, +3.97 and +4.84), O −2.92 (principal values −5.36, −2.24 and −1.16), Te −3.41 (principal values −5.90, −2.37 and −1.95).", "Where the gap without exact exchange is narrow or closed, as it is here, HSE06's electronic permittivity can be far off.", "The structure's stability wasn't tested in HSE06. In r²SCAN a vibration at Γ is imaginary, at 46i cm⁻¹.", "The remaining notes are on the crystal's structure and ground state.", "Without a U, the gap in r²SCAN of a compound with moments on an open d shell can be several times too narrow."]}, "run_times": {"this_property": ["HSE06 single point (16 atoms, 24 k-points, spin-polarised): 91 s on 16 vCPUs (Intel Xeon).", "HSE06 DFPT permittivity and Born charges with their ground state (16 atoms, 24 k-points, spin-polarised): 43 min on 32 vCPUs (AMD EPYC).", "PBEsol+U single point, 4 runs (16 atoms, spin-polarised): from 8 s (24 k-points, light settings) to 26 s (36 k-points) on 4 vCPUs, summing to 67 s.", "PBEsol+U single point (16 atoms, 120 k-points, spin-polarised): 12 s on 16 vCPUs (AMD EPYC).", "PBEsol+U search for the lowest filling of the orbitals, 2 runs (16 atoms, 8 k-points, spin-polarised, light settings): 7 to 39 s each on 4 vCPUs.", "PBEsol+U single point with band energies, 6 runs (16 atoms, 120 k-points, spin-polarised): from 28 s (bands at 47 k-points) to 64 s (bands at 125 k-points) on 16 vCPUs, summing to 4.2 min.", "HSE06 DFPT permittivity and Born charges with their ground state, unfinished (16 atoms, 108 k-points, spin-polarised): 10 h on 32 vCPUs (AMD EPYC).", "Together these used 345 vCPU-hours."]}}